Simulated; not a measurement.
{"material": "amorphous TiO₂", "defect": "S in place of Ti", "method": "These results are calculated by density functional theory, in the hybrid HSE06 unless a key names another functional. The film is modelled by 6 periodic cells, with no surface, which were chosen from 8 for a low energy and a wide gap. First the learned potential PET-MAD-S 1.6 quenched them from the melt at about 50 K/ps, with springs to keep hot anions from pairing. r²SCAN then aged each by keeping whichever of over 100 local disturbances lowered it, and r²SCAN+rVV10 relaxed it to zero stress. Plain r²SCAN then relaxed its atoms once more. Each site is a random Ti atom of a cell. The film only relaxes about the defect, and isn't melted or annealed with it, so an impurity that was there during growth may be bonded otherwise. Our plane-wave PAW DFT code relaxed each charge at fixed volume and spin, first in r²SCAN (500 eV) from distorted starts and from the neighbouring charges' structures, and then in HSE06 (450 eV) from the best of those, at Γ. Spin–orbit coupling and zero-point motion are left out. Charged cells have Kumagai and Oba's correction, and vertical levels that of Gake et al., both in our own code, with the film's dielectric constants from perturbation theory in r²SCAN, at Γ in one to three of its cells.", "known_error": "In our tests, mostly on vacancies, H and main-group guests in oxides and nitrides, a site's thermodynamic level in HSE06 moved by 0.05 eV in VASP at the same structures (root mean square), by 0.2 in a cell four times as large, and by 0.2 with 60% more starts, which moved a mean of six sites by 0.1. Most hardly moved, and a few by 1 eV or more. Those starts moved HSE06's vertical levels by 0.4 eV, and formation energies in both HSE06 and r²SCAN by 0.2, apart from two sites in Si₃N₄. Where we compared them, HSE06's gaps of such cells lay from about 1.5 eV under measured ones (SiO₂ and AlN) to about 1 over (Nb₂O₅), so whether a level near an edge is in a real film's gap isn't settled.", "check_against_measurements": "In HSE06, eleven vertical levels in amorphous oxides were 0.9 eV from measured absorption, photoemission and detrapping energies (root mean square), which misses our bar of 0.6, though an absorption also has the attraction that these leave out. The error in a change was 1.2 eV, against 2.1 for predicting none. HSE06's thermodynamic levels in two silicate glasses failed against redox potentials in melts: under 80% of pairs were in order, and changes were worse than predicting none. A melt compensates each charge and these cells don't, and the errors follow the defect's charge, by about 1 eV for each unit.", "definitions": "A level is the Fermi level at which two relaxed charges are equal in energy, whatever barrier lies between them. A vertical level keeps the atoms of its first charge, and has no attraction between electron and hole. Each method's edges are its own highest filled and lowest empty levels of the same cell with nothing added. They can be tail states, and they and the film's own traps can lie on the miscoordinated atoms that a fast quench leaves. U is the level at which a charge gains an electron less that at which it loses one. It is given only at sites where every carrier is on or beside the defect, and the spin on the S changes in both steps with no bond between anions made or broken, so its mean needn't be the difference of the mean levels. A carrier counts as spread if under about half of it lies in a sphere of 15 atoms' volume. So small a cell can't hold a shallow, hydrogen-like state. A state with no unpaired electron is spin-restricted. Each method has its own state of each charge, which is the lowest that it found, except that one with a spread carrier has to be 0.7 eV lower to count, and one with a carrier trapped elsewhere 0.5 eV. Charges that weren't tried can be lower, as the film itself can trap further carriers. A bond is any contact within 0.45 Å of the covalent radii's sum that no third atom bridges at over 80°. Formation energies have the Fermi level at the method's own valence edge, and exchange atoms with orthorhombic S₈ and ω-Ti. They leave out what the glass itself gained, where undoing the defect shows a gain. If the S held all the change, its formal valence would be the charge plus 4. An atom's spin or share is that in its Voronoi cell.", "charges_tried": ["+2", "+1", "0", "−1"], "site": "2 of 6", "place_angstrom": [9.9, 5.3, 10.18], "bonds_of_the_Ti_that_was_there_in_r2scan": "O at 1.77, O at 1.81, O at 1.93, O at 1.98, O at 1.99 Å", "the_host_cells_atoms_by_number_of_bonds_in_r2scan": {"O": {"2": 16, "3": 46, "4": 10}, "Ti": {"5": 8, "6": 26, "7": 2}}, "structure_before_relaxing_made_from_the_r2scan_host": {"lattice_angstrom": [[10.793, -0.065, -0.27], [-0.067, 10.968, -0.284], [-0.276, -0.288, 10.715]], "positions_angstrom": {"O1": [7.68, 6.9, 1.8], "O2": [7.91, 8.21, 5.47], "O3": [10.62, 1.47, -0.19], "O4": [2.48, 8.18, 9.56], "O5": [7.06, 0.1, 5.81], "O6": [9.34, 9.24, 10.44], "O7": [0.48, 2.34, 2.52], "O8": [8.64, 2.74, 4.87], "O9": [9.69, 10.28, 5.7], "O10": [10.11, 0.92, 4.14], "O11": [2.57, 9.88, 7.36], "O12": [8.84, 8.46, 7.78], "O13": [8.07, 4.98, 10.7], "O14": [4.33, 8.24, 6.93], "O15": [4.32, 9.82, 9.29], "O16": [4.97, 2.05, 4.67], "O17": [9.86, 8.01, 3.84], "O18": [8.25, 10.81, 8.24], "O19": [2.88, 0.3, 4.16], "O20": [3.62, 3.24, 7.32], "O21": [2.43, 6.11, 8.13], "O22": [8.29, 9.58, 2.93], "O23": [10.29, 6.23, 5.7], "O24": [3.7, 8.66, 4.06], "O25": [3.19, 6.56, 1.28], "O26": [7.42, 1.4, 3.32], "O27": [0.3, 3.58, 5.52], "O28": [8.16, 3.48, 1.76], "O29": [2.38, 2.29, 10.95], "O30": [8.43, 4.74, 6.47], "O31": [6.6, 2.62, 6.76], "O32": [1.12, 6.57, 0.01], "O33": [5.7, 4.17, 8.3], "O34": [7.05, 7.51, 9.61], "O35": [1.03, 5.68, 3.93], "O36": [1.36, 1.11, 6.26], "O37": [6.39, 9.19, 7.71], "O38": [5.96, 7.65, 3.84], "O39": [5.81, 10.2, 2.46], "O40": [5.01, 2.38, 9.98], "O41": [9.69, 2.17, 7.36], "O42": [9.18, 0.67, 1.75], "O43": [7.97, 2.4, 9.58], "O44": [7.0, 10.34, -0.1], "O45": [4.77, 6.48, 9.31], "O46": [5.75, 0.61, 8.55], "O47": [2.72, 3.16, 4.46], "O48": [0.59, 8.34, 7.14], "O49": [8.39, 5.83, 3.86], "O50": [1.73, 4.38, 1.92], "O51": [5.93, 4.85, 0.42], "O52": [4.22, 0.58, 0.74], "O53": [0.42, 10.17, 2.49], "O54": [2.4, 7.18, 5.72], "O55": [1.58, -0.3, 0.36], "O56": [0.13, 0.1, 8.54], "O57": [4.55, 3.57, 2.22], "O58": [5.46, 7.79, 1.02], "O59": [10.3, 5.99, 1.4], "O60": [1.02, 9.45, 4.84], "O61": [9.71, 6.04, 8.53], "O62": [3.93, 5.65, 4.1], "O63": [3.25, 9.34, 1.69], "O64": [4.84, 5.87, 6.65], "O65": [3.21, 4.57, 9.9], "O66": [4.19, 0.79, 6.79], "O67": [9.92, 4.03, 3.16], "O68": [1.45, 7.81, 3.03], "O69": [10.62, 3.69, 10.07], "O70": [6.11, 4.32, 4.86], "O71": [7.11, 6.44, 7.26], "O72": [6.73, 1.64, 0.95], "Ti73": [6.8, 1.71, 5.08], "Ti74": [9.37, 1.26, 8.88], "Ti75": [3.12, 1.49, 5.43], "Ti76": [2.88, 6.72, -0.52], "Ti77": [1.0, 2.9, 0.78], "Ti78": [0.69, 7.38, 4.84], "Ti79": [9.46, 4.66, 4.98], "Ti80": [4.55, 10.14, 7.52], "Ti81": [5.34, 11.38, 10.14], "Ti82": [0.75, 10.3, 6.89], "Ti83": [3.88, 4.9, 8.06], "Ti84": [4.17, 7.09, 5.09], "Ti85": [10.0, 9.93, 3.7], "Ti86": [7.85, 7.73, 3.62], "Ti87": [5.73, 7.37, 8.01], "Ti88": [4.15, 3.65, 0.41], "Ti89": [9.19, 2.19, 3.0], "Ti90": [4.51, 3.84, 3.96], "Ti91": [1.5, 6.31, 1.97], "Ti92": [8.02, 9.75, 6.44], "Ti93": [6.54, 4.63, 6.6], "Ti94": [3.15, 10.07, -0.01], "Ti95": [9.02, 6.75, 7.08], "Ti96": [10.62, 10.78, 0.53], "Ti97": [1.13, 3.84, 3.64], "Ti98": [7.22, 3.37, 0.14], "Ti99": [4.94, 8.68, 2.54], "Ti100": [7.38, 0.04, 2.01], "Ti101": [5.18, 2.3, 7.91], "Ti102": [2.29, 7.95, 7.55], "Ti103": [6.54, 6.63, 0.21], "Ti104": [10.45, 1.89, 5.76], "Ti105": [2.18, 9.62, 3.31], "Ti106": [7.88, 9.18, 9.34], "Ti107": [8.73, 5.3, 2.02], "S108": [9.9, 5.3, 10.18]}}, "gap_in_hse06_ev": 4.27, "gap_in_r2scan_ev": 3.01, "levels": [{"charges": "+2/+1", "above_valence_edge_in_hse06_ev": 3.45, "below_conduction_edge_in_hse06_ev": 0.82, "above_valence_edge_in_r2scan_ev": 2.92, "notes_on_hse06": ["Here a carrier lies mainly on the film's atoms beyond the defect's first neighbours at charge +1, in a trap that the film has anyway or that the defect made."]}, {"charges": "+1/0", "above_valence_edge_in_hse06_ev": 2.82, "below_conduction_edge_in_hse06_ev": 1.45, "above_valence_edge_in_r2scan_ev": 1.59, "notes_on_hse06": ["Here a carrier lies mainly on the film's atoms beyond the defect's first neighbours at charge +1, in a trap that the film has anyway or that the defect made."]}, {"charges": "0/−1", "above_valence_edge_in_hse06_ev": 3.62, "below_conduction_edge_in_hse06_ev": 0.65, "above_valence_edge_in_r2scan_ev": 2.86, "notes_on_hse06": ["Here a carrier lies mainly on the film's atoms beyond the defect's first neighbours at charge −1, in a trap that the film has anyway or that the defect made."]}, {"charges": "+2/0", "above_valence_edge_in_hse06_ev": 3.14, "below_conduction_edge_in_hse06_ev": 1.13, "above_valence_edge_in_r2scan_ev": 2.25}], "vertical_levels": [{"from_charge": "0", "to_charge": "+1", "above_valence_edge_in_hse06_ev": 0.11, "below_conduction_edge_in_hse06_ev": 4.16}], "states_in_hse06": [{"charge": "+2", "unpaired_electrons": 0, "lowest_of_the_charges_tried_at_fermi_levels": "below 3.14 eV", "formation_energy_in_r2scan_ev": 2.39, "correction_included_in_hse06_ev": -0.11, "bonds_of_the_added_S": "O at 1.46, O at 1.46, O at 1.47, O at 1.51 Å", "other_minima": [{"uncorrected_energy_over_this_in_hse06_ev": 0.07, "unpaired_electrons": 0}], "unpaired_electrons_tried_in_either_method": [0], "starts": {"HSE06": 2, "r²SCAN": 10}, "largest_force_ev_per_angstrom": 0.024, "relaxed_positions_of_atoms_that_moved_over_0.15_angstrom": {"O1": [7.74, 7.16, 1.66], "O2": [8.04, 8.04, 5.55], "O4": [2.56, 8.2, 9.78], "O8": [8.53, 2.81, 4.78], "O12": [8.81, 8.33, 7.86], "O13": [8.76, 5.35, 10.3], "O14": [4.21, 8.18, 7.1], "O20": [3.6, 3.18, 7.53], "O21": [2.58, 6.14, 8.48], "O25": [2.79, 6.61, 1.22], "O28": [8.56, 3.38, 1.43], "O29": [2.03, 2.3, 10.84], "O30": [8.32, 4.84, 6.33], "O32": [0.57, 6.53, -0.09], "O34": [6.97, 7.69, 9.61], "O37": [6.32, 9.18, 7.49], "O38": [6.11, 7.74, 3.73], "O39": [5.83, 10.06, 2.27], "O45": [4.94, 6.4, 9.37], "O48": [0.6, 8.4, 7.43], "O49": [8.28, 5.8, 3.7], "O50": [1.45, 4.44, 1.85], "O51": [6.82, 5.01, 0.58], "O52": [4.16, 0.85, 0.64], "O54": [2.23, 7.1, 5.92], "O58": [5.1, 7.53, 0.99], "O59": [10.12, 6.2, 1.78], "O61": [9.98, 5.74, 8.29], "O65": [3.52, 4.5, 10.16], "O69": [10.59, 3.92, 9.78], "Ti76": [3.5, 6.85, -0.35], "Ti77": [0.74, 3.03, 0.74], "Ti83": [3.94, 4.83, 8.23], "Ti84": [3.9, 6.99, 5.27], "Ti88": [3.96, 3.25, 0.41], "Ti91": [1.17, 6.32, 2.0], "Ti94": [3.16, 10.19, 0.07], "Ti95": [8.86, 6.82, 6.87], "Ti98": [7.29, 3.18, 0.11], "Ti102": [2.26, 7.94, 7.83], "Ti103": [6.62, 6.81, 0.24], "Ti106": [8.03, 9.23, 9.39], "Ti107": [8.65, 5.33, 1.88], "S108": [10.08, 5.34, 9.69]}}, {"charge": "+1", "unpaired_electrons": 1, "carriers": "some trapped elsewhere in the film", "formation_energy_in_r2scan_ev": 5.31, "correction_included_in_hse06_ev": -0.04, "bonds_of_the_added_S": "O at 1.45, O at 1.46, O at 1.47, O at 1.50 Å", "atoms_with_most_spin": [{"atom": "Ti95", "spin": 0.88, "from_the_added_atom_angstrom": 3.4, "bonds": "O at 1.91, O at 1.97, O at 2.04, O at 2.08, O at 2.19, O at 2.29 Å"}], "other_minima": [{"uncorrected_energy_over_this_in_hse06_ev": 1.13, "unpaired_electrons": 1, "carriers": "on or beside the defect"}, {"uncorrected_energy_over_this_in_hse06_ev": 1.46, "unpaired_electrons": 1, "carriers": "on or beside the defect"}], "unpaired_electrons_tried_in_either_method": [1], "starts": {"HSE06": 4, "r²SCAN": 18}, "largest_force_ev_per_angstrom": 0.012, "relaxed_positions_of_atoms_that_moved_over_0.15_angstrom": {"O1": [7.76, 7.16, 1.65], "O4": [2.55, 8.2, 9.77], "O6": [9.45, 9.35, 10.47], "O13": [8.84, 5.33, 10.33], "O14": [4.24, 8.18, 7.07], "O20": [3.61, 3.2, 7.55], "O21": [2.59, 6.15, 8.46], "O25": [2.85, 6.63, 1.25], "O28": [8.53, 3.42, 1.47], "O29": [2.12, 2.27, 10.86], "O32": [0.65, 6.47, -0.03], "O34": [7.03, 7.67, 9.59], "O37": [6.31, 9.24, 7.54], "O38": [6.08, 7.68, 3.69], "O39": [5.83, 10.06, 2.33], "O45": [4.95, 6.42, 9.34], "O48": [0.58, 8.36, 7.4], "O49": [8.28, 5.82, 3.72], "O50": [1.51, 4.42, 1.85], "O51": [6.82, 5.04, 0.52], "O52": [4.2, 0.77, 0.7], "O54": [2.26, 7.11, 5.9], "O58": [5.12, 7.59, 0.94], "O59": [10.17, 6.2, 1.82], "O61": [10.1, 5.7, 8.33], "O65": [3.51, 4.57, 10.17], "O69": [10.66, 3.87, 9.8], "Ti76": [3.54, 6.88, -0.35], "Ti77": [0.81, 2.99, 0.76], "Ti83": [3.96, 4.87, 8.2], "Ti84": [3.94, 7.01, 5.26], "Ti88": [3.99, 3.35, 0.42], "Ti91": [1.23, 6.3, 2.01], "Ti95": [9.02, 6.8, 6.93], "Ti98": [7.29, 3.21, 0.12], "Ti102": [2.26, 7.94, 7.79], "Ti103": [6.65, 6.83, 0.23], "Ti106": [8.04, 9.26, 9.36], "S108": [10.16, 5.29, 9.72]}}, {"charge": "0", "unpaired_electrons": 0, "carriers": "on or beside the defect", "lowest_of_the_charges_tried_at_fermi_levels": "above 3.14 eV and below 3.62 eV", "formation_energy_in_r2scan_ev": 6.9, "bonds_of_the_added_S": "O at 1.52, O at 1.52, O at 1.56 Å", "other_minima": [{"uncorrected_energy_over_this_in_hse06_ev": 1.91, "unpaired_electrons": 0, "carriers": "some trapped elsewhere in the film"}], "unpaired_electrons_tried_in_either_method": [0, 2], "starts": {"HSE06": 2, "r²SCAN": 37}, "largest_force_ev_per_angstrom": 0.026, "relaxed_positions_of_atoms_that_moved_over_0.15_angstrom": {"O2": [8.01, 8.01, 5.63], "O12": [8.86, 8.31, 7.91], "O13": [7.78, 5.0, 10.82], "O21": [2.55, 6.14, 8.02], "O25": [2.76, 6.69, 1.11], "O28": [8.31, 3.47, 1.68], "O29": [2.22, 2.39, 10.98], "O30": [8.33, 4.84, 6.29], "O32": [1.09, 6.31, -0.73], "O34": [6.91, 7.58, 9.74], "O40": [4.82, 2.3, 9.84], "O48": [0.67, 8.31, 7.0], "O50": [1.6, 4.45, 1.96], "O51": [5.77, 4.75, 0.42], "O58": [5.32, 7.55, 1.2], "O59": [10.36, 6.23, 1.42], "O61": [9.6, 5.65, 8.53], "O68": [1.5, 7.83, 3.22], "O69": [10.5, 3.86, 9.96], "O71": [7.07, 6.32, 7.49], "O72": [6.6, 1.72, 0.97], "Ti76": [3.0, 6.73, -0.64], "Ti77": [0.89, 3.02, 0.78], "Ti78": [0.68, 7.48, 5.03], "Ti91": [1.29, 6.33, 2.2], "Ti95": [8.87, 6.73, 7.04], "Ti98": [7.33, 3.5, 0.15], "Ti100": [7.33, 0.22, 1.93], "Ti107": [8.85, 5.41, 1.86], "S108": [10.88, 4.91, 8.87]}}, {"charge": "−1", "unpaired_electrons": 1, "carriers": "some trapped elsewhere in the film", "lowest_of_the_charges_tried_at_fermi_levels": "above 3.62 eV", "formation_energy_in_r2scan_ev": 9.76, "correction_included_in_hse06_ev": 0.14, "bonds_of_the_added_S": "O at 1.52, O at 1.52, O at 1.55 Å", "atoms_with_most_spin": [{"atom": "Ti89", "spin": 0.7, "from_the_added_atom_angstrom": 6.0, "bonds": "O at 2.02, O at 2.03, O at 2.04, O at 2.05, O at 2.08, O at 2.08, O at 2.15 Å"}], "other_minima": [{"uncorrected_energy_over_this_in_hse06_ev": 0.83, "unpaired_electrons": 1, "carriers": "on or beside the defect"}], "unpaired_electrons_tried_in_either_method": [1], "starts": {"HSE06": 3, "r²SCAN": 39}, "largest_force_ev_per_angstrom": 0.03, "relaxed_positions_of_atoms_that_moved_over_0.15_angstrom": {"O2": [7.99, 7.98, 5.64], "O12": [8.85, 8.3, 7.92], "O13": [7.8, 5.04, 10.8], "O21": [2.55, 6.15, 8.02], "O22": [8.3, 9.52, 3.11], "O25": [2.76, 6.69, 1.11], "O28": [8.33, 3.51, 1.67], "O29": [2.24, 2.38, 10.99], "O30": [8.3, 4.86, 6.3], "O32": [1.09, 6.31, -0.73], "O34": [6.9, 7.59, 9.77], "O39": [5.9, 10.17, 2.32], "O40": [4.8, 2.3, 9.84], "O44": [7.03, 10.48, -0.17], "O48": [0.68, 8.31, 7.01], "O50": [1.58, 4.45, 1.96], "O51": [5.78, 4.75, 0.43], "O58": [5.31, 7.55, 1.21], "O59": [10.36, 6.27, 1.43], "O61": [9.61, 5.63, 8.53], "O68": [1.51, 7.84, 3.21], "O69": [10.52, 3.85, 9.95], "O71": [7.06, 6.32, 7.53], "O72": [6.61, 1.75, 0.97], "Ti76": [3.0, 6.74, -0.63], "Ti78": [0.68, 7.45, 5.02], "Ti91": [1.3, 6.33, 2.21], "Ti95": [8.87, 6.72, 7.04], "Ti98": [7.37, 3.54, 0.14], "Ti100": [7.33, 0.28, 1.95], "Ti107": [8.86, 5.43, 1.87], "S108": [10.9, 4.91, 8.87]}}]}